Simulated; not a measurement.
{"material": "amorphous Si₀.₈Ti₀.₂O₁.₇₁N₀.₁₉ on 4H-SiC", "family": "amorphous insulators on GaN and silicon carbide", "design": {"channel": "4H-SiC", "host": "Si", "guest": "Ti", "share": 0.2, "nitrogen": 0.1}, "what": "one periodic stack of amorphous Si₀.₈Ti₀.₂O₁.₇₁N₀.₁₉ and 4H-SiC(0001), with two interfaces", "formula": "Ti7C120H24N8O70Si148", "method": "Quenched from the melt with the learned potential PET-MAD, and partly relaxed in r²SCAN with the channel's inner planes held. The barriers use this stack's line-up, HSE06 edges for the channel, and dielectric-dependent PBE0 edges for the vibrating glass. The channel is two mirrored halves, whose backs are capped with hydrogen and face each other across a gap.", "check_against_measurements": {"summary": "Barriers for holes were compared with 18 photoemission values from three groups, mostly of simple oxides on GaN. A change of insulator within one group's values was 0.63 eV off, against 1.03 eV for predicting no change, but among the metal oxides alone it was hardly better than predicting no change. Barriers for electrons failed the same check (1.6 eV off, no better than no change), and oxynitrides, the interface's own dipole and the other properties are unchecked.", "properties": {"barrier for holes": {"bar": "missed, with an error in a change of 0.63 eV, where 0.5 was allowed and predicting no change gives 1.03", "least_change_taken_as_resolved": "0.65 eV"}}, "failed": {"barrier for electrons": "an error in a change of 1.63 eV, against a bar of 0.50 and 1.60 for predicting no change"}}, "known_limit": "Against 12 measured cases on GaN and SiC, ten of this method's conduction edges were within about 0.8 eV, as often high as low. MgO's was about 3 eV too low, and that of an oxide of Al and Ti 1.5 eV too high. So a change in the barrier for electrons between insulators was no better than predicting none.", "caveats": ["By our own rule, a cell is partly crystallised if its cations' strongest Bragg peak is over half a perfect crystal's. Glassy ones have 0.15 to 0.4 of it, and some lie between.", "The hybrid's gaps of these glasses can miss those of real films by about 2 eV either way. Silica's is 9.9 eV against a measured 8.9 (Afanas'ev and Stesmans, 2000), and MgO's barriers on GaN are 2.3 eV for holes and 0.1 for electrons, against a measured 1.2 and 2.8 (Supardan and colleagues, 2019)."], "against_photoemission": "This very pair wasn't compared. In the check's SiO₂ on 4H-SiC, the insulator's conduction edge over the channel's valence edge is 0.13 eV above one group's measured value, and the barrier for holes is 0.88 eV above one group's measured value. Nitrogen moves the valence edge, and this design may miss by another amount.", "quench_ps": 13.8, "partly_crystallised": false, "strongest_bragg_peak_of_the_cations": 0.238, "barriers_ev": {"electrons": 1.731, "holes": 2.003}, "r2scan_gap_at_one_k_point_ev": 0.972, "largest_force_left_ev_angstrom": 0.107, "structure_from_learned_potential": {"lattice_angstrom": [[9.228, 5.328, 0.0], [-9.228, 5.328, 0.0], [0.0, 0.0, 45.112]], "sites_fractional": [["Si", 0.9919, 0.4939, 0.6087], ["Si", 0.1583, 0.8351, 0.6088], ["Si", 0.9981, 0.0038, 0.607], ["Si", 0.1586, 0.333, 0.6092], ["Si", 0.3347, 0.6751, 0.6109], ["Si", 0.3297, 0.1727, 0.6073], ["Si", 0.4984, 0.5011, 0.6092], ["Si", 0.6692, 0.8388, 0.6086], ["Si", 0.4927, 0.0001, 0.6071], ["Si", 0.6589, 0.3305, 0.6053], ["Si", 0.8336, 0.6644, 0.6057], ["Si", 0.826, 0.1634, 0.6047], ["C", 0.1626, 0.6667, 0.5964], ["C", 0.3267, 0.0017, 0.5942], ["C", 0.164, 0.1702, 0.5933], ["C", 0.3303, 0.5034, 0.5967], ["C", 0.4993, 0.8352, 0.5943], ["C", 0.495, 0.3351, 0.5928], ["C", 0.665, 0.6683, 0.5949], ["C", 0.8318, 0.0004, 0.5926], ["C", 0.6594, 0.1636, 0.5927], ["C", 0.8301, 0.4963, 0.5919], ["C", 0.9964, 0.8359, 0.5932], ["C", 0.9954, 0.3326, 0.593], ["Si", 0.1659, 0.6664, 0.5529], ["Si", 0.3318, 0.0003, 0.552], ["Si", 0.1664, 0.1676, 0.5517], ["Si", 0.3328, 0.501, 0.5531], ["Si", 0.4998, 0.8332, 0.5522], ["Si", 0.4988, 0.3339, 0.5514], ["Si", 0.6659, 0.6668, 0.5522], ["Si", 0.8332, 0.9997, 0.5512], ["Si", 0.6652, 0.1659, 0.5511], ["Si", 0.8333, 0.4992, 0.551], ["Si", 0.9998, 0.834, 0.5515], ["Si", 0.9997, 0.3337, 0.5515], ["C", 0.1667, 0.5, 0.5378], ["C", 0.3333, 0.8333, 0.5378], ["C", 0.1667, 1.0, 0.5378], ["C", 0.3333, 0.3333, 0.5378], ["C", 0.5, 0.6667, 0.5378], ["C", 0.5, 0.1667, 0.5378], ["C", 0.6667, 0.5, 0.5378], ["C", 0.8333, 0.8333, 0.5378], ["C", 0.6667, 1.0, 0.5378], ["C", 0.8333, 0.3333, 0.5378], ["C", 0.0, 0.6667, 0.5378], ["C", 0.0, 0.1667, 0.5378], ["Si", 0.1667, 0.5, 0.4958], ["Si", 0.3333, 0.8333, 0.4958], ["Si", 0.1667, 1.0, 0.4958], ["Si", 0.3333, 0.3333, 0.4958], ["Si", 0.5, 0.6667, 0.4958], ["Si", 0.5, 0.1667, 0.4958], ["Si", 0.6667, 0.5, 0.4958], ["Si", 0.8333, 0.8333, 0.4958], ["Si", 0.6667, 1.0, 0.4958], ["Si", 0.8333, 0.3333, 0.4958], ["Si", 0.0, 0.6667, 0.4958], ["Si", 0.0, 0.1667, 0.4958], ["C", 0.1667, 0.6667, 0.4819], ["C", 0.3333, 0.0, 0.4819], ["C", 0.1667, 0.1667, 0.4819], ["C", 0.3333, 0.5, 0.4819], ["C", 0.5, 0.8333, 0.4819], ["C", 0.5, 0.3333, 0.4819], ["C", 0.6667, 0.6667, 0.4819], ["C", 0.8333, 0.0, 0.4819], ["C", 0.6667, 0.1667, 0.4819], ["C", 0.8333, 0.5, 0.4819], ["C", 0.0, 0.8333, 0.4819], ["C", 0.0, 0.3333, 0.4819], ["Si", 0.1667, 0.6667, 0.44], ["Si", 0.3333, 0.0, 0.44], ["Si", 0.1667, 0.1667, 0.44], ["Si", 0.3333, 0.5, 0.44], ["Si", 0.5, 0.8333, 0.44], ["Si", 0.5, 0.3333, 0.44], ["Si", 0.6667, 0.6667, 0.44], ["Si", 0.8333, 0.0, 0.44], ["Si", 0.6667, 0.1667, 0.44], ["Si", 0.8333, 0.5, 0.44], ["Si", 0.0, 0.8333, 0.44], ["Si", 0.0, 0.3333, 0.44], ["C", 1.0, 0.5, 0.4262], ["C", 0.1667, 0.8333, 0.4262], ["C", 0.0, 0.0, 0.4262], ["C", 0.1667, 0.3333, 0.4262], ["C", 0.3333, 0.6667, 0.4262], ["C", 0.3333, 0.1667, 0.4262], ["C", 0.5, 0.5, 0.4262], ["C", 0.6667, 0.8333, 0.4262], ["C", 0.5, 1.0, 0.4262], ["C", 0.6667, 0.3333, 0.4262], ["C", 0.8333, 0.6667, 0.4262], ["C", 0.8333, 0.1667, 0.4262], ["Si", 1.0, 0.5, 0.3842], ["Si", 0.1667, 0.8333, 0.3842], ["Si", 0.0, 0.0, 0.3842], ["Si", 0.1667, 0.3333, 0.3842], ["Si", 0.3333, 0.6667, 0.3842], ["Si", 0.3333, 0.1667, 0.3842], ["Si", 0.5, 0.5, 0.3842], ["Si", 0.6667, 0.8333, 0.3842], ["Si", 0.5, 1.0, 0.3842], ["Si", 0.6667, 0.3333, 0.3842], ["Si", 0.8333, 0.6667, 0.3842], ["Si", 0.8333, 0.1667, 0.3842], ["C", 0.1667, 0.6667, 0.3702], ["C", 0.3333, 0.0, 0.3702], ["C", 0.1667, 0.1667, 0.3702], ["C", 0.3333, 0.5, 0.3702], ["C", 0.5, 0.8333, 0.3702], ["C", 0.5, 0.3333, 0.3702], ["C", 0.6667, 0.6667, 0.3702], ["C", 0.8333, 0.0, 0.3702], ["C", 0.6667, 0.1667, 0.3702], ["C", 0.8333, 0.5, 0.3702], ["C", 0.0, 0.8333, 0.3702], ["C", 0.0, 0.3333, 0.3702], ["H", 0.1667, 0.6667, 0.3465], ["H", 0.3333, 0.0, 0.3465], ["H", 0.1667, 0.1667, 0.3465], ["H", 0.3333, 0.5, 0.3465], ["H", 0.5, 0.8333, 0.3465], ["H", 0.5, 0.3333, 0.3465], ["H", 0.6667, 0.6667, 0.3465], ["H", 0.8333, 0.0, 0.3465], ["H", 0.6667, 0.1667, 0.3465], ["H", 0.8333, 0.5, 0.3465], ["H", 0.0, 0.8333, 0.3465], ["H", 0.0, 0.3333, 0.3465], ["Si", 0.0079, 0.5076, 0.0005], ["Si", 0.1715, 0.836, 0.001], ["Si", 0.0053, 0.0083, 0.0012], ["Si", 0.1794, 0.3443, 0.9988], ["Si", 0.3361, 0.6721, 0.0023], ["Si", 0.3326, 0.1667, 0.0009], ["Si", 0.5033, 0.5066, 0.0013], ["Si", 0.6719, 0.8346, 0.9997], ["Si", 0.5061, 0.004, 0.0007], ["Si", 0.6651, 0.3298, 0.9986], ["Si", 0.835, 0.6693, 0.001], ["Si", 0.8419, 0.1766, 0.0], ["C", 0.1699, 0.6714, 0.0161], ["C", 0.3375, 0.0027, 0.0142], ["C", 0.1707, 0.174, 0.0143], ["C", 0.3382, 0.5062, 0.015], ["C", 0.5063, 0.8372, 0.0135], ["C", 0.5018, 0.3359, 0.013], ["C", 0.6701, 0.6699, 0.015], ["C", 0.8357, 0.0046, 0.0133], ["C", 0.6721, 0.1704, 0.0142], ["C", 0.8342, 0.4996, 0.0123], ["C", 0.0039, 0.8379, 0.0135], ["C", 0.0096, 0.3405, 0.0132], ["Si", 0.1669, 0.6672, 0.0568], ["Si", 0.334, 0.0002, 0.0561], ["Si", 0.1673, 0.1684, 0.0561], ["Si", 0.3335, 0.5006, 0.0564], ["Si", 0.5014, 0.8341, 0.0559], ["Si", 0.5005, 0.3337, 0.0556], ["Si", 0.667, 0.6672, 0.0564], ["Si", 0.8333, 0.0007, 0.0557], ["Si", 0.6677, 0.1675, 0.0559], ["Si", 0.8331, 0.4993, 0.0553], ["Si", 0.0007, 0.8341, 0.0558], ["Si", 0.0022, 0.3347, 0.0556], ["C", 0.1667, 0.5, 0.0696], ["C", 0.3333, 0.8333, 0.0696], ["C", 0.1667, 1.0, 0.0696], ["C", 0.3333, 0.3333, 0.0696], ["C", 0.5, 0.6667, 0.0696], ["C", 0.5, 0.1667, 0.0696], ["C", 0.6667, 0.5, 0.0696], ["C", 0.8333, 0.8333, 0.0696], ["C", 0.6667, 1.0, 0.0696], ["C", 0.8333, 0.3333, 0.0696], ["C", 0.0, 0.6667, 0.0696], ["C", 0.0, 0.1667, 0.0696], ["Si", 0.1667, 0.5, 0.1116], ["Si", 0.3333, 0.8333, 0.1116], ["Si", 0.1667, 1.0, 0.1116], ["Si", 0.3333, 0.3333, 0.1116], ["Si", 0.5, 0.6667, 0.1116], ["Si", 0.5, 0.1667, 0.1116], ["Si", 0.6667, 0.5, 0.1116], ["Si", 0.8333, 0.8333, 0.1116], ["Si", 0.6667, 1.0, 0.1116], ["Si", 0.8333, 0.3333, 0.1116], ["Si", 0.0, 0.6667, 0.1116], ["Si", 0.0, 0.1667, 0.1116], ["C", 0.1667, 0.6667, 0.1256], ["C", 0.3333, 0.0, 0.1256], ["C", 0.1667, 0.1667, 0.1256], ["C", 0.3333, 0.5, 0.1256], ["C", 0.5, 0.8333, 0.1256], ["C", 0.5, 0.3333, 0.1256], ["C", 0.6667, 0.6667, 0.1256], ["C", 0.8333, 0.0, 0.1256], ["C", 0.6667, 0.1667, 0.1256], ["C", 0.8333, 0.5, 0.1256], ["C", 0.0, 0.8333, 0.1256], ["C", 0.0, 0.3333, 0.1256], ["Si", 0.1667, 0.6667, 0.1675], ["Si", 0.3333, 0.0, 0.1675], ["Si", 0.1667, 0.1667, 0.1675], ["Si", 0.3333, 0.5, 0.1675], ["Si", 0.5, 0.8333, 0.1675], ["Si", 0.5, 0.3333, 0.1675], ["Si", 0.6667, 0.6667, 0.1675], ["Si", 0.8333, 0.0, 0.1675], ["Si", 0.6667, 0.1667, 0.1675], ["Si", 0.8333, 0.5, 0.1675], ["Si", 0.0, 0.8333, 0.1675], ["Si", 0.0, 0.3333, 0.1675], ["C", 1.0, 0.5, 0.1813], ["C", 0.1667, 0.8333, 0.1813], ["C", 0.0, 0.0, 0.1813], ["C", 0.1667, 0.3333, 0.1813], ["C", 0.3333, 0.6667, 0.1813], ["C", 0.3333, 0.1667, 0.1813], ["C", 0.5, 0.5, 0.1813], ["C", 0.6667, 0.8333, 0.1813], ["C", 0.5, 1.0, 0.1813], ["C", 0.6667, 0.3333, 0.1813], ["C", 0.8333, 0.6667, 0.1813], ["C", 0.8333, 0.1667, 0.1813], ["Si", 1.0, 0.5, 0.2233], ["Si", 0.1667, 0.8333, 0.2233], ["Si", 0.0, 0.0, 0.2233], ["Si", 0.1667, 0.3333, 0.2233], ["Si", 0.3333, 0.6667, 0.2233], ["Si", 0.3333, 0.1667, 0.2233], ["Si", 0.5, 0.5, 0.2233], ["Si", 0.6667, 0.8333, 0.2233], ["Si", 0.5, 1.0, 0.2233], ["Si", 0.6667, 0.3333, 0.2233], ["Si", 0.8333, 0.6667, 0.2233], ["Si", 0.8333, 0.1667, 0.2233], ["C", 0.1667, 0.6667, 0.2372], ["C", 0.3333, 0.0, 0.2372], ["C", 0.1667, 0.1667, 0.2372], ["C", 0.3333, 0.5, 0.2372], ["C", 0.5, 0.8333, 0.2372], ["C", 0.5, 0.3333, 0.2372], ["C", 0.6667, 0.6667, 0.2372], ["C", 0.8333, 0.0, 0.2372], ["C", 0.6667, 0.1667, 0.2372], ["C", 0.8333, 0.5, 0.2372], ["C", 0.0, 0.8333, 0.2372], ["C", 0.0, 0.3333, 0.2372], ["H", 0.1667, 0.6667, 0.261], ["H", 0.3333, 0.0, 0.261], ["H", 0.1667, 0.1667, 0.261], ["H", 0.3333, 0.5, 0.261], ["H", 0.5, 0.8333, 0.261], ["H", 0.5, 0.3333, 0.261], ["H", 0.6667, 0.6667, 0.261], ["H", 0.8333, 0.0, 0.261], ["H", 0.6667, 0.1667, 0.261], ["H", 0.8333, 0.5, 0.261], ["H", 0.0, 0.8333, 0.261], ["H", 0.0, 0.3333, 0.261], ["O", 0.013, 0.9216, 0.8642], ["Si", 0.4064, 0.5913, 0.88], ["O", 0.3817, 0.3332, 0.9225], ["O", 0.5573, 0.9172, 0.6883], ["Si", 0.7462, 0.7367, 0.9433], ["O", 0.0357, 0.5354, 0.9647], ["O", 0.4993, 0.5232, 0.9651], ["Si", 0.519, 0.7918, 0.781], ["O", 0.6913, 0.8654, 0.6444], ["O", 0.9959, 0.7338, 0.6972], ["O", 0.9389, 0.3898, 0.7707], ["O", 0.1595, 0.0127, 0.6895], ["Si", 0.4553, 0.1678, 0.8449], ["O", 0.1772, 0.819, 0.9646], ["Ti", 0.0415, 0.5434, 0.8934], ["N", 0.9118, 0.2073, 0.6923], ["O", 0.6, 0.511, 0.81], ["Si", 0.9371, 0.0005, 0.7892], ["O", 0.9556, 0.3705, 0.912], ["N", 0.9569, 0.4564, 0.6479], ["O", 0.3078, 0.1042, 0.8644], ["O", 0.013, 0.0265, 0.9655], ["Si", 0.8126, 0.4859, 0.6553], ["Ti", 0.4674, 0.8862, 0.8459], ["O", 0.4444, 0.3062, 0.7059], ["O", 0.6963, 0.1511, 0.9197], ["O", 0.3811, 0.5672, 0.916], ["Si", 0.2409, 0.761, 0.7724], ["N", 0.6561, 0.3364, 0.6428], ["O", 0.416, 0.4284, 0.7622], ["O", 0.0722, 0.4552, 0.7188], ["Si", 0.8647, 0.2168, 0.9282], ["N", 0.7308, 0.4996, 0.6865], ["O", 0.6541, 0.8311, 0.7597], ["O", 0.1154, 0.6742, 0.7493], ["Ti", 0.5437, 0.3805, 0.67], ["O", 0.5065, 0.5336, 0.8662], ["O", 0.4812, 0.7638, 0.8728], ["O", 0.8823, 0.8631, 0.9224], ["O", 0.8787, 0.1131, 0.7892], ["Si", 0.9986, 0.2879, 0.7846], ["O", 0.5312, 0.0741, 0.8543], ["N", 0.1583, 0.0713, 0.9126], ["O", 0.1844, 0.2748, 0.7043], ["O", 0.8544, 0.6445, 0.6406], ["O", 0.5034, 0.4949, 0.6455], ["Si", 0.1913, 0.3574, 0.8394], ["Si", 0.9969, 0.5059, 0.744], ["O", 0.4538, 0.6365, 0.797], ["Si", 0.1565, 0.0867, 0.8744], ["O", 0.5157, 0.0126, 0.9646], ["Si", 0.9648, 0.3007, 0.659], ["Si", 0.6063, 0.4954, 0.8455], ["O", 0.7971, 0.9238, 0.7066], ["O", 0.3216, 0.6754, 0.9662], ["O", 0.6799, 0.6355, 0.9144], ["O", 0.3265, 0.1956, 0.6443], ["Si", 0.2612, 0.0616, 0.7892], ["O", 0.8563, 0.5132, 0.7352], ["Si", 0.1418, 0.8572, 0.6806], ["Si", 0.0485, 0.2915, 0.7177], ["N", 0.103, 0.033, 0.8057], ["Si", 0.5761, 0.1488, 0.9415], ["O", 0.0214, 0.7512, 0.8231], ["Si", 0.0036, 0.0303, 0.9303], ["Si", 0.996, 0.885, 0.8275], ["O", 0.0085, 0.017, 0.6434], ["Si", 0.8393, 0.6183, 0.712], ["Ti", 0.7445, 0.9951, 0.6763], ["O", 0.2158, 0.3684, 0.9623], ["O", 0.6425, 0.2969, 0.9625], ["O", 0.3952, 0.7913, 0.7603], ["O", 0.2515, 0.9096, 0.7824], ["O", 0.0396, 0.561, 0.854], ["O", 0.8226, 0.1599, 0.6414], ["O", 0.1917, 0.6573, 0.8017], ["O", 0.3126, 0.1487, 0.9654], ["O", 0.8467, 0.8711, 0.8146], ["Si", 0.4462, 0.4824, 0.7961], ["O", 0.445, 0.1262, 0.9203], ["O", 0.8211, 0.6723, 0.9651], ["Ti", 0.1598, 0.1566, 0.6657], ["O", 0.8599, 0.2034, 0.9644], ["O", 0.2474, 0.493, 0.8647], ["O", 0.5447, 0.8963, 0.8096], ["O", 0.9356, 0.6303, 0.9037], ["Ti", 0.3227, 0.2884, 0.7343], ["Si", 0.365, 0.4527, 0.9411], ["N", 0.124, 0.3134, 0.6469], ["O", 0.4034, 0.1487, 0.8105], ["O", 0.6829, 0.8212, 0.963], ["O", 0.4759, 0.995, 0.6432], ["O", 0.7581, 0.6875, 0.7301], ["O", 0.9345, 0.1219, 0.9174], ["O", 0.2814, 0.1378, 0.7576], ["O", 0.3541, 0.7122, 0.6472], ["O", 0.3347, 0.3746, 0.8213], ["O", 0.1933, 0.6723, 0.9162], ["Si", 0.1308, 0.6916, 0.8311], ["O", 0.2745, 0.8181, 0.8477], ["Ti", 0.844, 0.7137, 0.8895], ["Si", 0.7805, 0.844, 0.7378], ["Si", 0.323, 0.1655, 0.9297], ["O", 0.1371, 0.2163, 0.8624], ["O", 0.9289, 0.935, 0.7566], ["O", 0.2872, 0.8491, 0.6894], ["O", 0.5704, 0.3331, 0.8535], ["Si", 0.1824, 0.6779, 0.9514], ["N", 0.0761, 0.3526, 0.816], ["Si", 0.4141, 0.8619, 0.6673], ["O", 0.0757, 0.2637, 0.7529], ["O", 0.7687, 0.6164, 0.8562], ["O", 0.1456, 0.8399, 0.6446]]}, "structure_after_r2scan": {"lattice_angstrom": [[9.228, 5.328, 0.0], [-9.228, 5.328, 0.0], [0.0, 0.0, 45.112]], "sites_fractional": [["Si", 0.9924, 0.4908, 0.6086], ["Si", 0.1584, 0.8321, 0.6087], ["Si", 0.998, 0.0008, 0.6067], ["Si", 0.1591, 0.3302, 0.609], ["Si", 0.3358, 0.6733, 0.6105], ["Si", 0.3287, 0.1687, 0.6067], ["Si", 0.4978, 0.4983, 0.609], ["Si", 0.6694, 0.8359, 0.608], ["Si", 0.4926, 0.9975, 0.6069], ["Si", 0.6585, 0.3283, 0.605], ["Si", 0.8339, 0.662, 0.6055], ["Si", 0.826, 0.1608, 0.6049], ["C", 0.1629, 0.6645, 0.5964], ["C", 0.3266, 0.9989, 0.594], ["C", 0.1637, 0.1675, 0.593], ["C", 0.3304, 0.5015, 0.5965], ["C", 0.4999, 0.8336, 0.594], ["C", 0.4943, 0.3326, 0.5926], ["C", 0.6651, 0.6655, 0.5948], ["C", 0.832, 0.9987, 0.5924], ["C", 0.6598, 0.1617, 0.5928], ["C", 0.8303, 0.4942, 0.5918], ["C", 0.9966, 0.8333, 0.5931], ["C", 0.9953, 0.33, 0.593], ["Si", 0.1659, 0.6659, 0.5529], ["Si", 0.3316, 0.9997, 0.552], ["Si", 0.1663, 0.1671, 0.5516], ["Si", 0.3327, 0.5005, 0.553], ["Si", 0.5, 0.833, 0.5521], ["Si", 0.4986, 0.3334, 0.5513], ["Si", 0.666, 0.6663, 0.5522], ["Si", 0.8333, 0.9995, 0.5512], ["Si", 0.6653, 0.1655, 0.5512], ["Si", 0.8333, 0.4987, 0.551], ["Si", 0.9998, 0.8337, 0.5516], ["Si", 0.9996, 0.3332, 0.5515], ["C", 0.1667, 0.5, 0.5378], ["C", 0.3333, 0.8333, 0.5378], ["C", 0.1667, 1.0, 0.5378], ["C", 0.3333, 0.3333, 0.5378], ["C", 0.5, 0.6667, 0.5378], ["C", 0.5, 0.1667, 0.5378], ["C", 0.6667, 0.5, 0.5378], ["C", 0.8333, 0.8333, 0.5378], ["C", 0.6667, 1.0, 0.5378], ["C", 0.8333, 0.3333, 0.5378], ["C", 0.0, 0.6667, 0.5378], ["C", 0.0, 0.1667, 0.5378], ["Si", 0.1667, 0.5, 0.4958], ["Si", 0.3333, 0.8333, 0.4958], ["Si", 0.1667, 1.0, 0.4958], ["Si", 0.3333, 0.3333, 0.4958], ["Si", 0.5, 0.6667, 0.4958], ["Si", 0.5, 0.1667, 0.4958], ["Si", 0.6667, 0.5, 0.4958], ["Si", 0.8333, 0.8333, 0.4958], ["Si", 0.6667, 1.0, 0.4958], ["Si", 0.8333, 0.3333, 0.4958], ["Si", 0.0, 0.6667, 0.4958], ["Si", 0.0, 0.1667, 0.4958], ["C", 0.1667, 0.6667, 0.4819], ["C", 0.3333, 0.0, 0.4819], ["C", 0.1667, 0.1667, 0.4819], ["C", 0.3333, 0.5, 0.4819], ["C", 0.5, 0.8333, 0.4819], ["C", 0.5, 0.3333, 0.4819], ["C", 0.6667, 0.6667, 0.4819], ["C", 0.8333, 0.0, 0.4819], ["C", 0.6667, 0.1667, 0.4819], ["C", 0.8333, 0.5, 0.4819], ["C", 0.0, 0.8333, 0.4819], ["C", 0.0, 0.3333, 0.4819], ["Si", 0.1667, 0.6667, 0.44], ["Si", 0.3333, 0.0, 0.44], ["Si", 0.1667, 0.1667, 0.44], ["Si", 0.3333, 0.5, 0.44], ["Si", 0.5, 0.8333, 0.44], ["Si", 0.5, 0.3333, 0.44], ["Si", 0.6667, 0.6667, 0.44], ["Si", 0.8333, 0.0, 0.44], ["Si", 0.6667, 0.1667, 0.44], ["Si", 0.8333, 0.5, 0.44], ["Si", 0.0, 0.8333, 0.44], ["Si", 0.0, 0.3333, 0.44], ["C", 1.0, 0.5, 0.4262], ["C", 0.1667, 0.8333, 0.4262], ["C", 0.0, 0.0, 0.4262], ["C", 0.1667, 0.3333, 0.4262], ["C", 0.3333, 0.6667, 0.4262], ["C", 0.3333, 0.1667, 0.4262], ["C", 0.5, 0.5, 0.4262], ["C", 0.6667, 0.8333, 0.4262], ["C", 0.5, 1.0, 0.4262], ["C", 0.6667, 0.3333, 0.4262], ["C", 0.8333, 0.6667, 0.4262], ["C", 0.8333, 0.1667, 0.4262], ["Si", 1.0, 0.5, 0.3842], ["Si", 0.1667, 0.8333, 0.3842], ["Si", 0.0, 0.0, 0.3842], ["Si", 0.1667, 0.3333, 0.3842], ["Si", 0.3333, 0.6667, 0.3842], ["Si", 0.3333, 0.1667, 0.3842], ["Si", 0.5, 0.5, 0.3842], ["Si", 0.6667, 0.8333, 0.3842], ["Si", 0.5, 1.0, 0.3842], ["Si", 0.6667, 0.3333, 0.3842], ["Si", 0.8333, 0.6667, 0.3842], ["Si", 0.8333, 0.1667, 0.3842], ["C", 0.1667, 0.6667, 0.3702], ["C", 0.3333, 0.0, 0.3702], ["C", 0.1667, 0.1667, 0.3702], ["C", 0.3333, 0.5, 0.3702], ["C", 0.5, 0.8333, 0.3702], ["C", 0.5, 0.3333, 0.3702], ["C", 0.6667, 0.6667, 0.3702], ["C", 0.8333, 0.0, 0.3702], ["C", 0.6667, 0.1667, 0.3702], ["C", 0.8333, 0.5, 0.3702], ["C", 0.0, 0.8333, 0.3702], ["C", 0.0, 0.3333, 0.3702], ["H", 0.1667, 0.6667, 0.3465], ["H", 0.3333, 0.0, 0.3465], ["H", 0.1667, 0.1667, 0.3465], ["H", 0.3333, 0.5, 0.3465], ["H", 0.5, 0.8333, 0.3465], ["H", 0.5, 0.3333, 0.3465], ["H", 0.6667, 0.6667, 0.3465], ["H", 0.8333, 0.0, 0.3465], ["H", 0.6667, 0.1667, 0.3465], ["H", 0.8333, 0.5, 0.3465], ["H", 0.0, 0.8333, 0.3465], ["H", 0.0, 0.3333, 0.3465], ["Si", 0.0066, 0.5051, 0.0003], ["Si", 0.1708, 0.834, 0.0008], ["Si", 0.0045, 0.0052, 0.0008], ["Si", 0.1777, 0.3409, 0.9988], ["Si", 0.3355, 0.6696, 0.0018], ["Si", 0.3318, 0.1637, 0.0007], ["Si", 0.5018, 0.5038, 0.0009], ["Si", 0.6714, 0.8321, 0.9994], ["Si", 0.5056, 0.0018, 0.0004], ["Si", 0.6647, 0.3274, 0.9984], ["Si", 0.8332, 0.6658, 0.0007], ["Si", 0.8409, 0.1728, 0.0], ["C", 0.1693, 0.6692, 0.0159], ["C", 0.3372, 0.0005, 0.0142], ["C", 0.1698, 0.171, 0.0142], ["C", 0.3373, 0.504, 0.0148], ["C", 0.5056, 0.8349, 0.0132], ["C", 0.501, 0.3338, 0.0127], ["C", 0.6688, 0.6672, 0.0148], ["C", 0.8354, 0.002, 0.0132], ["C", 0.6717, 0.1681, 0.0141], ["C", 0.8335, 0.4974, 0.0123], ["C", 0.0026, 0.8351, 0.0132], ["C", 0.0081, 0.3381, 0.013], ["Si", 0.1669, 0.6669, 0.0566], ["Si", 0.3339, 0.9997, 0.0559], ["Si", 0.1671, 0.168, 0.0559], ["Si", 0.3334, 0.5003, 0.0562], ["Si", 0.5013, 0.8336, 0.0557], ["Si", 0.5003, 0.3333, 0.0554], ["Si", 0.6666, 0.6667, 0.0561], ["Si", 0.8331, 0.0001, 0.0555], ["Si", 0.6676, 0.1671, 0.0558], ["Si", 0.8328, 0.4988, 0.0552], ["Si", 0.0005, 0.8336, 0.0556], ["Si", 0.0021, 0.3344, 0.0554], ["C", 0.1667, 0.5, 0.0696], ["C", 0.3333, 0.8333, 0.0696], ["C", 0.1667, 1.0, 0.0696], ["C", 0.3333, 0.3333, 0.0696], ["C", 0.5, 0.6667, 0.0696], ["C", 0.5, 0.1667, 0.0696], ["C", 0.6667, 0.5, 0.0696], ["C", 0.8333, 0.8333, 0.0696], ["C", 0.6667, 1.0, 0.0696], ["C", 0.8333, 0.3333, 0.0696], ["C", 0.0, 0.6667, 0.0696], ["C", 0.0, 0.1667, 0.0696], ["Si", 0.1667, 0.5, 0.1116], ["Si", 0.3333, 0.8333, 0.1116], ["Si", 0.1667, 1.0, 0.1116], ["Si", 0.3333, 0.3333, 0.1116], ["Si", 0.5, 0.6667, 0.1116], ["Si", 0.5, 0.1667, 0.1116], ["Si", 0.6667, 0.5, 0.1116], ["Si", 0.8333, 0.8333, 0.1116], ["Si", 0.6667, 1.0, 0.1116], ["Si", 0.8333, 0.3333, 0.1116], ["Si", 0.0, 0.6667, 0.1116], ["Si", 0.0, 0.1667, 0.1116], ["C", 0.1667, 0.6667, 0.1256], ["C", 0.3333, 0.0, 0.1256], ["C", 0.1667, 0.1667, 0.1256], ["C", 0.3333, 0.5, 0.1256], ["C", 0.5, 0.8333, 0.1256], ["C", 0.5, 0.3333, 0.1256], ["C", 0.6667, 0.6667, 0.1256], ["C", 0.8333, 0.0, 0.1256], ["C", 0.6667, 0.1667, 0.1256], ["C", 0.8333, 0.5, 0.1256], ["C", 0.0, 0.8333, 0.1256], ["C", 0.0, 0.3333, 0.1256], ["Si", 0.1667, 0.6667, 0.1675], ["Si", 0.3333, 0.0, 0.1675], ["Si", 0.1667, 0.1667, 0.1675], ["Si", 0.3333, 0.5, 0.1675], ["Si", 0.5, 0.8333, 0.1675], ["Si", 0.5, 0.3333, 0.1675], ["Si", 0.6667, 0.6667, 0.1675], ["Si", 0.8333, 0.0, 0.1675], ["Si", 0.6667, 0.1667, 0.1675], ["Si", 0.8333, 0.5, 0.1675], ["Si", 0.0, 0.8333, 0.1675], ["Si", 0.0, 0.3333, 0.1675], ["C", 1.0, 0.5, 0.1813], ["C", 0.1667, 0.8333, 0.1813], ["C", 0.0, 0.0, 0.1813], ["C", 0.1667, 0.3333, 0.1813], ["C", 0.3333, 0.6667, 0.1813], ["C", 0.3333, 0.1667, 0.1813], ["C", 0.5, 0.5, 0.1813], ["C", 0.6667, 0.8333, 0.1813], ["C", 0.5, 1.0, 0.1813], ["C", 0.6667, 0.3333, 0.1813], ["C", 0.8333, 0.6667, 0.1813], ["C", 0.8333, 0.1667, 0.1813], ["Si", 1.0, 0.5, 0.2233], ["Si", 0.1667, 0.8333, 0.2233], ["Si", 0.0, 0.0, 0.2233], ["Si", 0.1667, 0.3333, 0.2233], ["Si", 0.3333, 0.6667, 0.2233], ["Si", 0.3333, 0.1667, 0.2233], ["Si", 0.5, 0.5, 0.2233], ["Si", 0.6667, 0.8333, 0.2233], ["Si", 0.5, 1.0, 0.2233], ["Si", 0.6667, 0.3333, 0.2233], ["Si", 0.8333, 0.6667, 0.2233], ["Si", 0.8333, 0.1667, 0.2233], ["C", 0.1667, 0.6667, 0.2372], ["C", 0.3333, 0.0, 0.2372], ["C", 0.1667, 0.1667, 0.2372], ["C", 0.3333, 0.5, 0.2372], ["C", 0.5, 0.8333, 0.2372], ["C", 0.5, 0.3333, 0.2372], ["C", 0.6667, 0.6667, 0.2372], ["C", 0.8333, 0.0, 0.2372], ["C", 0.6667, 0.1667, 0.2372], ["C", 0.8333, 0.5, 0.2372], ["C", 0.0, 0.8333, 0.2372], ["C", 0.0, 0.3333, 0.2372], ["H", 0.1667, 0.6667, 0.261], ["H", 0.3333, 0.0, 0.261], ["H", 0.1667, 0.1667, 0.261], ["H", 0.3333, 0.5, 0.261], ["H", 0.5, 0.8333, 0.261], ["H", 0.5, 0.3333, 0.261], ["H", 0.6667, 0.6667, 0.261], ["H", 0.8333, 0.0, 0.261], ["H", 0.6667, 0.1667, 0.261], ["H", 0.8333, 0.5, 0.261], ["H", 0.0, 0.8333, 0.261], ["H", 0.0, 0.3333, 0.261], ["O", 0.0131, 0.8995, 0.8643], ["Si", 0.4047, 0.5671, 0.8787], ["O", 0.3776, 0.3243, 0.9226], ["O", 0.5634, 0.9156, 0.6874], ["Si", 0.743, 0.7296, 0.9431], ["O", 0.0338, 0.533, 0.9644], ["O", 0.4961, 0.5189, 0.9645], ["Si", 0.5105, 0.7624, 0.7791], ["O", 0.6929, 0.8589, 0.6438], ["O", 0.9992, 0.7217, 0.6972], ["O", 0.924, 0.3582, 0.7704], ["O", 0.1584, 0.0042, 0.6896], ["Si", 0.4547, 0.1432, 0.8443], ["O", 0.1767, 0.817, 0.9644], ["Ti", 0.0331, 0.5316, 0.8953], ["N", 0.9196, 0.1964, 0.6921], ["O", 0.5981, 0.483, 0.8101], ["Si", 0.9349, 0.9763, 0.7899], ["O", 0.9636, 0.3593, 0.9134], ["N", 0.9555, 0.4485, 0.6477], ["O", 0.3065, 0.0804, 0.8639], ["O", 0.0123, 0.0211, 0.9651], ["Si", 0.8147, 0.4829, 0.6552], ["Ti", 0.4653, 0.8601, 0.8448], ["O", 0.4461, 0.2787, 0.7042], ["O", 0.6977, 0.1479, 0.9195], ["O", 0.3714, 0.5518, 0.9147], ["Si", 0.2332, 0.7319, 0.7738], ["N", 0.6569, 0.3357, 0.6425], ["O", 0.4195, 0.3969, 0.7612], ["O", 0.0797, 0.4412, 0.7212], ["Si", 0.8641, 0.2043, 0.9284], ["N", 0.7299, 0.498, 0.6857], ["O", 0.6472, 0.8125, 0.7575], ["O", 0.0966, 0.6498, 0.7527], ["Ti", 0.5444, 0.3758, 0.6694], ["O", 0.4999, 0.499, 0.8668], ["O", 0.4882, 0.7387, 0.8705], ["O", 0.8838, 0.85, 0.9224], ["O", 0.8735, 0.0864, 0.7908], ["Si", 0.9893, 0.2608, 0.7846], ["O", 0.53, 0.0482, 0.853], ["N", 0.1578, 0.0591, 0.9123], ["O", 0.1907, 0.265, 0.7051], ["O", 0.8577, 0.6409, 0.6403], ["O", 0.4999, 0.4884, 0.6453], ["Si", 0.1892, 0.3343, 0.8379], ["Si", 0.9891, 0.481, 0.7449], ["O", 0.4559, 0.6082, 0.7946], ["Si", 0.1566, 0.0663, 0.8739], ["O", 0.517, 0.0098, 0.9643], ["Si", 0.967, 0.294, 0.6593], ["Si", 0.6035, 0.4685, 0.8456], ["O", 0.7973, 0.9026, 0.7056], ["O", 0.32, 0.6717, 0.9656], ["O", 0.6722, 0.6316, 0.9139], ["O", 0.3231, 0.1882, 0.6437], ["Si", 0.2608, 0.0362, 0.789], ["O", 0.8526, 0.4848, 0.732], ["Si", 0.1431, 0.8495, 0.6807], ["Si", 0.0513, 0.2761, 0.7186], ["N", 0.1012, 0.0057, 0.8052], ["Si", 0.578, 0.1462, 0.9415], ["O", 0.0205, 0.7251, 0.8237], ["Si", 0.0022, 0.0182, 0.9299], ["Si", 0.9957, 0.8595, 0.8275], ["O", 0.0083, 0.0118, 0.6432], ["Si", 0.8422, 0.6047, 0.7121], ["Ti", 0.7496, 0.984, 0.6759], ["O", 0.2126, 0.3624, 0.9622], ["O", 0.6439, 0.2943, 0.9622], ["O", 0.3791, 0.7507, 0.759], ["O", 0.2568, 0.8852, 0.784], ["O", 0.0356, 0.537, 0.856], ["O", 0.8232, 0.1542, 0.6418], ["O", 0.1907, 0.6301, 0.8033], ["O", 0.3109, 0.1415, 0.9653], ["O", 0.8454, 0.8438, 0.8148], ["Si", 0.4463, 0.4536, 0.7951], ["O", 0.4471, 0.1233, 0.9201], ["O", 0.8153, 0.6623, 0.9647], ["Ti", 0.1591, 0.1495, 0.6658], ["O", 0.8593, 0.1935, 0.9643], ["O", 0.2502, 0.4725, 0.8621], ["O", 0.5315, 0.866, 0.8076], ["O", 0.917, 0.6066, 0.905], ["Ti", 0.3267, 0.2583, 0.7332], ["Si", 0.3605, 0.4443, 0.9408], ["N", 0.1249, 0.3069, 0.6465], ["O", 0.4032, 0.1285, 0.81], ["O", 0.6833, 0.8178, 0.9627], ["O", 0.475, 0.9915, 0.6429], ["O", 0.7641, 0.6713, 0.7319], ["O", 0.9267, 0.1038, 0.9168], ["O", 0.2772, 0.1045, 0.7564], ["O", 0.358, 0.7099, 0.6468], ["O", 0.3295, 0.3469, 0.8194], ["O", 0.1877, 0.6701, 0.916], ["Si", 0.1293, 0.6656, 0.8325], ["O", 0.2725, 0.7926, 0.8489], ["Ti", 0.8355, 0.6972, 0.8892], ["Si", 0.7797, 0.827, 0.7374], ["Si", 0.3218, 0.1573, 0.9297], ["O", 0.1354, 0.1931, 0.8609], ["O", 0.9261, 0.9188, 0.7566], ["O", 0.2902, 0.8443, 0.689], ["O", 0.5724, 0.3076, 0.8533], ["Si", 0.1808, 0.6754, 0.9513], ["N", 0.0731, 0.3314, 0.8151], ["Si", 0.418, 0.8591, 0.667], ["O", 0.064, 0.2346, 0.7532], ["O", 0.7643, 0.5964, 0.8563], ["O", 0.1455, 0.8353, 0.6446]]}, "definitions": "The barrier for holes is the channel's valence edge less the insulator's, and that for electrons is the insulator's conduction edge less the channel's. By our own rule, the glass's valence edge passes over one filled level for every 20 anions, which in oxides usually puts it 0.2 to 0.7 eV under the highest, and with nitrogen can put it further. Its conduction edge passes over up to as many empty levels that are spread over fewer than ten atoms.", "run_times": ["r²SCAN and HSE06 on the channel's crystal (8 atoms): 8 s on 16 vCPUs (Intel Xeon).", "melt, quench and vibrations of the glass with PET-MAD, 6 runs (116 atoms): 2,561 to 2,648 s each on 4 vCPUs (AMD EPYC).", "r²SCAN relaxation of the glass in the DFT code, 6 runs (116 atoms): 139 to 370 s each on 16 vCPUs (Intel Xeon).", "levels of the glass in the DFT code, once with HSE06 and twice with dielectric-dependent PBE0, 6 runs (116 atoms): 276 to 743 s each on 16 vCPUs (Intel Xeon).", "melt and quench of the insulator on the channel with PET-MAD, 10 runs (281 atoms): 1,237 to 2,406 s each on 16 vCPUs (AMD EPYC).", "r²SCAN relaxation of the stack in the DFT code, 10 runs (377 atoms): 210 to 534 s each on 16 vCPUs (Intel Xeon)."]}